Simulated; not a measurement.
{"formula": "VZn", "space_group": "Cmme", "property": "plasma frequency and Fermi velocity", "method": {"name": "r²SCAN", "program": "The DFT code and BoltzTraP2 26.3.1", "known_error": "In our tests on 28 metals, its plasma frequencies missed the measured ones by 13% in the median and were mostly too high, most of all in the magnets Fe and FeSn, at 1.7 and 2.6 times the measured."}, "notes": ["BoltzTraP2 interpolated the bands from 647 irreducible k-points. The sums over the Fermi surface are at 300 K, without spin–orbit coupling. The plasma frequency is Drude's, unscreened. All electrons are taken to have one mean free path λ, which isn't calculated. Correlations that make electrons heavier are left out."], "values": {"plasma_frequency_eV": 4.73, "rms_fermi_velocity_1e5_m_per_s": 4.87, "resistivity_times_mean_free_path_1e-16_ohm_m2": 12.0, "lowest_plasma_frequency_eV": 3.64, "highest_plasma_frequency_eV": 5.56, "resistivity_times_mean_free_path_along_best_axis_1e-16_ohm_m2": 8.52, "resistivity_times_mean_free_path_along_worst_axis_1e-16_ohm_m2": 21.6}, "structure": {"cell": {"a": 3.181, "b": 4.032, "c": 8.411}, "sites": [["V", "4g", 0, 0.25, 0.1203], ["Zn", "4g", 0, 0.25, 0.6266]], "relaxed_in": "r²SCAN", "starting_structure": "a calculated one from the Alexandria database"}, "ground_state": {"method": "r²SCAN", "program": "dft", "energy_above_hull_meV_per_atom": 42, "magnetic_order": "none"}, "notes_on_the_results": {"notes": ["The plasma frequency is 5.56 eV along a, 4.78 along b and 3.64 along c, with a root mean square of 4.73. On their own k-mesh, these sums have 0.49 states per eV and atom at the Fermi level.", "The resistivity times λ is 8.52 × 10⁻¹⁶ Ω m² along a, 11.6 along b and 21.6 along c, with a harmonic mean of 12.0."]}, "run_times": {"this_property": ["r²SCAN single point with band energies, 3 runs (4 atoms, 864 k-points): from 11 s (bands at 246 k-points) to 19 s (bands at 647 k-points) on 4 vCPUs (AMD EPYC), summing to 42 s.", "BoltzTraP2, band interpolation and Boltzmann transport, 2 runs (4 atoms, 5 bands): 12 s (246 irreducible k-points) and 14 s (647 irreducible k-points) on 4 vCPUs (AMD EPYC).", "Together these used 4.5 vCPU-minutes."]}}